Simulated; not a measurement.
{"formula": "Zn4SeS3", "space_group": "P-43m", "property": "a dopant's or impurity's charge states, levels and formation energy", "of": {"defect": "Ir on Zn's site"}, "series": ["Guests on Zn's site in Zn4SeS3 (P-43m)", "Ir on Zn's site in different crystals"], "results": {"r²SCAN": {"method": {"name": "r²SCAN supercell at one k-point, searched from several starting structures in PBEsol, corrected for its size, and set against HSE06's band edges, with the energies of the states that are stable or nearly so from a larger supercell of 96 atoms", "program": "VASP 6.6.1 for the supercells and the alignment of the band edges, and our DFT code for the host's permittivities, gap in HSE06 and competing phases, with our own scripts for the search, the relaxations and the size correction", "known_error": "As it's run here, against 33 measured levels of 4d and 5d metals on a site (21 in Si or Ge), this method was 0.18 eV off on average, or 14% of the gap (35% at worst), and mostly too high, where guessing mid-gap is 26% off. Any that it didn't find in the gap (5) count as at its edge. That passed our mark. The tests of the method as it's run here weren't blind: the calculation, and our rules for which values count, were refined after results on those cases had been seen, though nothing was fitted to them. Formation energies were checked only for 8 interstitial 3d metals in Si, and were 0.43 eV (16%) from measured ones on average, and mostly too low.", "formation_energies": "They are VASP's, all raised by 0.01 eV, which is our DFT code's difference from it on single points at a charge of 0, each with its own elements. That is because VASP's PAW files here are lighter."}, "values": {"host_band_gap_in_HSE06_eV": 3.03, "stable_charges": [2, 1, 0, -1, -2], "transition_levels": [{"charges": "+2/+1", "above_valence_band_eV": 0.45, "below_conduction_band_eV": 2.58}, {"charges": "+1/0", "above_valence_band_eV": 1.0, "below_conduction_band_eV": 2.03}, {"charges": "0/-1", "above_valence_band_eV": 2.34, "below_conduction_band_eV": 0.7}, {"charges": "-1/-2", "above_valence_band_eV": 2.85, "below_conduction_band_eV": 0.19}], "formation_energy_with_fermi_level_at_valence_band_top_eV": {"+3": 1.18, "+2": 1.08, "+1": 1.53, "0": 2.54, "-1": 4.87, "-2": 7.72, "-3": 11.24}, "formation_energy_with_fermi_level_in_mid_gap_eV": 2.54, "growth_for_these_energies": {"favours_the_defect": "most", "chemical_potentials_from_elements_at_0_K_eV": {"Ir": 0.0, "Zn": -1.08}, "in_equilibrium_with": ["the phases into which the crystal would decompose, in its place", "elemental Ir", "solid IrSe₂ from the Materials Project", "solid ZnSe from the Materials Project"]}, "unpaired_electrons": {"+2": 1, "+1": null, "0": 3, "-1": 2, "-2": 1}, "capture_of_a_carrier": {"charge_before": 1, "captures": "electron", "zero_phonon_line_eV": 2.03, "relaxation_energy_eV": 0.32, "mean_phonon_energy_meV": 28, "huang_rhys_factor": 11.4, "classical_barrier_to_nonradiative_capture_eV": 2.27, "emission_peak_if_radiative_eV": 1.71, "emission_width_at_300_K_eV": 0.32}}, "bader_charges": {"method": "Bader's partition of r²SCAN's density in our DFT code, on VASP's structures and spins, in units of e. They are usually much smaller than formal charges.", "by_the_cell's_charge": {"+2": {"guest": 0.55, "atom_that_it_replaces": 0.93, "nearest_neighbours": [{"element": "Se", "count": 1, "mean_charge": -0.44, "in_the_perfect_crystal": -0.84}, {"element": "S", "count": 3, "mean_charge": -0.68, "in_the_perfect_crystal": -0.97}]}, "+1": {"guest": 0.48, "atom_that_it_replaces": 0.93, "nearest_neighbours": [{"element": "Se", "count": 1, "mean_charge": -0.51, "in_the_perfect_crystal": -0.84}, {"element": "S", "count": 3, "mean_charge": -0.77, "in_the_perfect_crystal": -0.97}]}, "0": {"guest": 0.41, "atom_that_it_replaces": 0.93, "nearest_neighbours": [{"element": "Se", "count": 1, "mean_charge": -0.69, "in_the_perfect_crystal": -0.84}, {"element": "S", "count": 3, "mean_charge": -0.84, "in_the_perfect_crystal": -0.97}]}, "−1": {"guest": 0.16, "atom_that_it_replaces": 0.93, "nearest_neighbours": [{"element": "Se", "count": 1, "mean_charge": -0.72, "in_the_perfect_crystal": -0.84}, {"element": "S", "count": 3, "mean_charge": -0.88, "in_the_perfect_crystal": -0.97}]}, "−2": {"guest": -0.12, "atom_that_it_replaces": 0.93, "nearest_neighbours": [{"element": "Zn", "count": 2, "mean_charge": 0.89, "in_the_perfect_crystal": 0.93}, {"element": "Se", "count": 1, "mean_charge": -0.8, "in_the_perfect_crystal": -0.84}, {"element": "S", "count": 3, "mean_charge": -0.9, "in_the_perfect_crystal": -0.97}]}}}, "second_code": {"method": "Our DFT code repeated the stable states in r²SCAN as single points on VASP's structures and spins, with its own PAW files and its own energies of the elements. It then searched each for a lower electronic state, with the spin free and the atoms held. The structures, the band edges, any change in a larger supercell and any hydrogen-like estimate are taken from the first calculation, so those aren't checked.", "levels_above_valence_band": {"(+2/+1)": {"VASP_eV": 0.45, "dft_eV": 0.46, "difference_as_percent_of_the_gap": 0.4}, "(+1/0)": {"VASP_eV": 1.0, "dft_eV": 1.01, "difference_as_percent_of_the_gap": 0.4}, "(0/−1)": {"VASP_eV": 2.34, "dft_eV": 2.34, "difference_as_percent_of_the_gap": 0.2}, "(−1/−2)": {"VASP_eV": 2.85, "dft_eV": 2.84, "difference_as_percent_of_the_gap": -0.1}}, "formation_energy_from_the_elements_in_mid_gap": {"VASP_eV": 3.6, "dft_eV": 3.62, "difference_as_percent": 0.4}, "search_by_charge": {"+2": "It found no state more than 0.05 eV lower.", "+1": "It found no state more than 0.05 eV lower.", "0": "It found no state more than 0.05 eV lower.", "−1": "It found no state more than 0.05 eV lower.", "−2": "It found no state more than 0.05 eV lower."}}}, "HSE06": {"method": {"name": "HSE06 supercell at one k-point, with the atoms relaxed from where r²SCAN left them after a search in PBEsol, and corrected for its size, with r²SCAN's changes of energy in a larger supercell of 96 atoms", "program": "Our DFT code, after the semilocal runs in VASP 6.6.1, with our own scripts for the search, the relaxations and the size correction", "known_error": "As it's run here, against 33 measured levels of 4d and 5d metals on a site (21 in Si or Ge), this method was 0.12 eV off on average, or 10% of the gap (32% at worst), and mostly too high, where guessing mid-gap is 26% off. Any that it didn't find in the gap (6) count as at its edge. That passed our mark. The tests of the method as it's run here weren't blind: the calculation, and our rules for which values count, were refined after results on those cases had been seen, though nothing was fitted to them."}, "values": {"host_band_gap_eV": 3.03, "stable_charges": [2, 1, 0, -1, -2], "transition_levels": [{"charges": "+2/+1", "above_valence_band_eV": 0.3, "below_conduction_band_eV": 2.74}, {"charges": "+1/0", "above_valence_band_eV": 0.91, "below_conduction_band_eV": 2.12}, {"charges": "0/-1", "above_valence_band_eV": 2.36, "below_conduction_band_eV": 0.67}, {"charges": "-1/-2", "above_valence_band_eV": 2.96, "below_conduction_band_eV": 0.08}], "capture_of_a_carrier": {"charge_before": 1, "captures": "electron", "zero_phonon_line_eV": 2.12, "relaxation_energy_eV": 0.38, "mean_phonon_energy_meV": 32, "huang_rhys_factor": 11.9, "classical_barrier_to_nonradiative_capture_eV": 2.03, "emission_peak_if_radiative_eV": 1.74, "emission_width_at_300_K_eV": 0.35}}}, "DD-RSH-CAM": {"method": {"name": "DD-RSH-CAM supercell at one k-point, with the atoms relaxed from where r²SCAN left them after a search in PBEsol, and corrected for its size, with r²SCAN's changes of energy in a larger supercell of 96 atoms", "program": "Our DFT code, after the semilocal runs in VASP 6.6.1, with our own scripts for the search, the relaxations and the size correction", "known_error": "As it's run here, against 31 measured levels of 4d and 5d metals on a site (21 in Si or Ge), this method was 0.17 eV off on average, or 13% of the gap (32% at worst), and mostly too high, where guessing mid-gap is 25% off. Any that it didn't find in the gap (6) count as at its edge. That passed our mark. It gave no value for 2 more. The tests of the method as it's run here weren't blind: the calculation, and our rules for which values count, were refined after results on those cases had been seen, though nothing was fitted to them."}, "values": {"host_band_gap_eV": 3.71, "stable_charges": [2, 1, 0, -1, -2], "transition_levels": [{"charges": "+2/+1", "above_valence_band_eV": 0.52, "below_conduction_band_eV": 3.18}, {"charges": "+1/0", "above_valence_band_eV": 1.12, "below_conduction_band_eV": 2.59}, {"charges": "0/-1", "above_valence_band_eV": 2.84, "below_conduction_band_eV": 0.87}, {"charges": "-1/-2", "above_valence_band_eV": 3.46, "below_conduction_band_eV": 0.25}], "capture_of_a_carrier": {"charge_before": 1, "captures": "electron", "zero_phonon_line_eV": 2.59, "relaxation_energy_eV": 0.43, "mean_phonon_energy_meV": 33, "huang_rhys_factor": 13.1, "classical_barrier_to_nonradiative_capture_eV": 2.72, "emission_peak_if_radiative_eV": 2.16, "emission_width_at_300_K_eV": 0.37}}}}, "agreement": "The functionals r²SCAN, HSE06 and DD-RSH-CAM agree that this defect can turn positive (a donor level) or negative (an acceptor level), and that it is stable at a charge of +2, +1, 0, −1 and −2. A level counts here however deep it is, and needn't dope the crystal. Of the levels that can be compared, (+2/+1) differs most: r²SCAN, HSE06 and DD-RSH-CAM put it 15%, 10% and 14% of the way up their gaps, and differ by 5% of the gap. These results aren't independent: the hybrids start from r²SCAN's structures and spins, or from each other's, and try no other charge, and r²SCAN takes HSE06's band edges.", "formation_energy_from_the_elements_in_mid_gap": {"about": "The guest comes from its element at 0 K, and any atom that it replaces returns to its own, so no compound limits their chemical potentials. The Fermi level is in the middle of HSE06's gap, and each method has its own lowest charge there. The elements have r²SCAN's structures and magnetic orders in each method, but for weak moments and moves worth under 0.05 eV, and any change that r²SCAN found in a larger supercell is added in each. Unless it's noted otherwise, the r²SCAN and rev-vdW-DF2 values are VASP's, shifted by our DFT code's difference from it on single points in r²SCAN. The HSE06 value comes from the same code and supercells as its levels, with no dispersion forces. The rev-vdW-DF2 value comes from single points in VASP on r²SCAN's structures and spins, at each charge within 0.5 eV of the lowest in r²SCAN. HSE06's and rev-vdW-DF2's formation energies haven't been checked against measurements. HSE06's value rests on elemental Ir, and a hybrid is poorly suited to a metal with partly filled d bands.", "r²SCAN": {"program": "VASP, shifted towards our DFT code", "charge": 0, "energy_eV": 3.62}, "HSE06": {"program": "our DFT code", "charge": 0, "energy_eV": 3.4, "by_charge_with_fermi_level_at_valence_band_top_eV": {"+2": 2.19, "+1": 2.49, "0": 3.4, "−1": 5.76, "−2": 8.72}}, "rev-vdW-DF2": {"program": "VASP, shifted towards our DFT code", "charge": 0, "energy_eV": 3.86}, "agreement": {"on_the_sign": "they agree", "spread_eV": 0.46, "spread_as_percent_of_the_mean_size": 13}}, "explaining_quantities": {"about": "These are for the first supercell, and the charges that came out stable, except those whose energy is only an estimate. Each functional relaxes from the last one's structure, and stops once it's predicted to gain under 8 meV more (16 in r²SCAN, after its first step), so distances may be a few hundredths of an Å off its own minimum, or still the last one's. One k-point can split bonds that should be equal, by as much as 6% for a soft centre in a narrow gap, and so a splitting of that size doesn't show a real distortion. A guest's move off its site may be false too. Orbitals are Kohn–Sham ones at the supercell's one k-point, which misses the band edges, and count from that functional's own valence-band top with no correction for the cell's charge, so they aren't transition levels. The nearest atoms needn't all be bonded.", "host_band_edges_on_r²SCAN's_structure_with_the_mean_potentials_aligned": {"r²SCAN": {"valence_band_top_eV": 0.0, "conduction_band_bottom_eV": 2.4}, "HSE06": {"valence_band_top_eV": -0.42, "conduction_band_bottom_eV": 2.62}}, "host_static_permittivity_in_r²SCAN_principal_values": [8.8, 8.8, 8.8], "r²SCAN": {"moments_and_shares": "within VASP's atomic spheres", "nearest_atoms_of_the_replaced_atom_Å": {"S": [2.34, 2.34, 2.34], "Se": [2.42]}, "by_charge": {"+2": {"nearest_atoms_Å": {"S": [2.28, 2.29, 2.29], "Se": [2.4]}, "guest_off_its_site_Å": 0.12, "largest_move_of_a_host_atom_Å": 0.16, "the_cell's_moment_μB": 1, "moment_on_the_guest_μB": 0.5, "highest_filled_orbital": {"eV": -0.03, "percent_on_the_guest": 42}, "lowest_empty_orbital": {"eV": 0.55, "percent_on_the_guest": 52}}, "+1": {"is_settled": false, "nearest_atoms_Å": {"S": [2.32, 2.32, 2.37], "Se": [2.41]}, "guest_off_its_site_Å": 0.07, "largest_move_of_a_host_atom_Å": 0.12, "the_cell's_moment_μB": 2, "moment_on_the_guest_μB": 1.13, "highest_filled_orbital": {"eV": 0.33, "percent_on_the_guest": 49}, "lowest_empty_orbital": {"eV": 0.79, "percent_on_the_guest": 53}}, "0": {"nearest_atoms_Å": {"S": [2.38, 2.38, 2.38], "Se": [2.51]}, "guest_off_its_site_Å": 0.06, "largest_move_of_a_host_atom_Å": 0.05, "the_cell's_moment_μB": 3, "moment_on_the_guest_μB": 1.78, "highest_filled_orbital": {"eV": 0.65, "percent_on_the_guest": 50}, "lowest_empty_orbital": {"eV": 1.85, "percent_on_the_guest": 71}}, "-1": {"nearest_atoms_Å": {"S": [2.33, 2.33, 2.45], "Se": [2.57]}, "guest_off_its_site_Å": 0.39, "largest_move_of_a_host_atom_Å": 0.21, "the_cell's_moment_μB": 2, "moment_on_the_guest_μB": 1.22, "highest_filled_orbital": {"eV": 1.53, "percent_on_the_guest": 71}, "lowest_empty_orbital": {"eV": 2.64, "percent_on_the_guest": 66}}, "-2": {"nearest_atoms_Å": {"S": [2.35, 2.35, 2.47], "Zn": [2.63, 2.63], "Se": [2.87]}, "guest_off_its_site_Å": 0.73, "largest_move_of_a_host_atom_Å": 0.59, "the_cell's_moment_μB": 1, "moment_on_the_guest_μB": 0.66, "highest_filled_orbital": {"eV": 1.42, "percent_on_the_guest": 59}, "lowest_empty_orbital": {"eV": 2.7, "percent_on_the_guest": 72}}}}, "HSE06": {"moments_and_shares": "Hirshfeld's and Voronoi's, in our DFT code", "nearest_atoms_of_the_replaced_atom_Å": {"S": [2.34, 2.34, 2.34], "Se": [2.42]}, "by_charge": {"+2": {"nearest_atoms_Å": {"S": [2.25, 2.26, 2.26], "Se": [2.38]}, "guest_off_its_site_Å": 0.15, "largest_move_of_a_host_atom_Å": 0.17, "the_cell's_moment_μB": 1, "moment_on_the_guest_μB": 0.52, "highest_filled_orbital": {"eV": -0.12, "percent_on_the_guest": 27}, "lowest_empty_orbital": {"eV": 1.23, "percent_on_the_guest": 41}}, "+1": {"nearest_atoms_Å": {"S": [2.3, 2.3, 2.35], "Se": [2.39]}, "guest_off_its_site_Å": 0.09, "largest_move_of_a_host_atom_Å": 0.14, "the_cell's_moment_μB": 2, "moment_on_the_guest_μB": 1.19, "highest_filled_orbital": {"eV": 0.28, "percent_on_the_guest": 33}, "lowest_empty_orbital": {"eV": 1.51, "percent_on_the_guest": 42}}, "0": {"nearest_atoms_Å": {"S": [2.36, 2.36, 2.36], "Se": [2.48]}, "guest_off_its_site_Å": 0.05, "largest_move_of_a_host_atom_Å": 0.03, "the_cell's_moment_μB": 3, "moment_on_the_guest_μB": 1.91, "highest_filled_orbital": {"eV": 0.66, "percent_on_the_guest": 36}, "lowest_empty_orbital": {"eV": 2.7, "percent_on_the_guest": 54}}, "-1": {"nearest_atoms_Å": {"S": [2.31, 2.31, 2.44], "Se": [2.54]}, "guest_off_its_site_Å": 0.4, "largest_move_of_a_host_atom_Å": 0.2, "the_cell's_moment_μB": 2, "moment_on_the_guest_μB": 1.31, "highest_filled_orbital": {"eV": 1.53, "percent_on_the_guest": 44}, "lowest_empty_orbital": {"eV": 3.5, "percent_on_the_guest": 46}}, "-2": {"nearest_atoms_Å": {"S": [2.33, 2.33, 2.47], "Zn": [2.63, 2.64], "Se": [2.82]}, "guest_off_its_site_Å": 0.73, "largest_move_of_a_host_atom_Å": 0.6, "the_cell's_moment_μB": 1, "moment_on_the_guest_μB": 0.7, "highest_filled_orbital": {"eV": 1.54, "percent_on_the_guest": 41}, "lowest_empty_orbital": {"eV": 3.63, "percent_on_the_guest": 51}}}}, "DD-RSH-CAM": {"moments_and_shares": "Hirshfeld's and Voronoi's, in our DFT code", "nearest_atoms_of_the_replaced_atom_Å": {"S": [2.34, 2.34, 2.34], "Se": [2.42]}, "by_charge": {"+2": {"nearest_atoms_Å": {"S": [2.23, 2.25, 2.26], "Se": [2.33]}, "guest_off_its_site_Å": 0.14, "largest_move_of_a_host_atom_Å": 0.19, "the_cell's_moment_μB": 1, "moment_on_the_guest_μB": 0.55, "highest_filled_orbital": {"eV": -0.16, "percent_on_the_guest": 24}, "lowest_empty_orbital": {"eV": 1.81, "percent_on_the_guest": 40}}, "+1": {"nearest_atoms_Å": {"S": [2.29, 2.29, 2.35], "Se": [2.39]}, "guest_off_its_site_Å": 0.09, "largest_move_of_a_host_atom_Å": 0.15, "the_cell's_moment_μB": 2, "moment_on_the_guest_μB": 1.27, "highest_filled_orbital": {"eV": 0.21, "percent_on_the_guest": 29}, "lowest_empty_orbital": {"eV": 2.05, "percent_on_the_guest": 40}}, "0": {"nearest_atoms_Å": {"S": [2.36, 2.36, 2.36], "Se": [2.48]}, "guest_off_its_site_Å": 0.04, "largest_move_of_a_host_atom_Å": 0.03, "the_cell's_moment_μB": 3, "moment_on_the_guest_μB": 2.01, "highest_filled_orbital": {"eV": 0.57, "percent_on_the_guest": 31}, "lowest_empty_orbital": {"eV": 3.53, "percent_on_the_guest": 54}}, "-1": {"nearest_atoms_Å": {"S": [2.31, 2.32, 2.45], "Se": [2.54]}, "guest_off_its_site_Å": 0.42, "largest_move_of_a_host_atom_Å": 0.21, "the_cell's_moment_μB": 2, "moment_on_the_guest_μB": 1.39, "highest_filled_orbital": {"eV": 1.56, "percent_on_the_guest": 41}, "lowest_empty_orbital": {"eV": 4.32, "percent_on_the_guest": 42}}, "-2": {"nearest_atoms_Å": {"S": [2.32, 2.33, 2.49], "Zn": [2.64, 2.65], "Se": [2.8]}, "guest_off_its_site_Å": 0.74, "largest_move_of_a_host_atom_Å": 0.58, "the_cell's_moment_μB": 1, "moment_on_the_guest_μB": 0.76, "highest_filled_orbital": {"eV": 1.63, "percent_on_the_guest": 36}, "lowest_empty_orbital": {"eV": 4.48, "percent_on_the_guest": 47}}}}}, "structure": {"host": {"relaxed_in": "r²SCAN", "relaxed_by": "our DFT code", "cell": {"a": 5.459}, "sites": [["Zn", "4e", 0.2564, 0.2564, 0.2564], ["Se", "1a", 0, 0, 0], ["S", "3c", 0, 0.5, 0.5]], "starting_structure": "an ordered model of a disordered alloy, made by putting other elements into a structure from the Materials Project or the Crystallography Open Database and relaxing it with the learned potential PET-OMat"}, "defect_in_r²SCAN": {"supercell_vectors_Å": [[-5.459, -5.459, 5.459], [-5.459, 5.459, 5.459], [-5.459, 0.0, -10.918]], "the_16_nearest_atoms_from_the_guest_by_charge_Å": {"+2": [["S", 1.29, -1.43, 1.22], ["S", 1.38, 1.13, -1.44], ["S", -1.46, 1.14, 1.35], ["Se", -1.35, -1.44, -1.35], ["Zn", 0.05, 2.53, 2.67], ["Zn", 2.71, 2.54, 0.03], ["Zn", 2.71, -0.05, 2.66], ["Zn", -0.08, 2.52, -2.85], ["Zn", -2.87, 2.55, -0.09], ["Zn", -0.03, -2.93, 2.64], ["Zn", -2.92, -0.2, 2.73], ["Zn", 2.7, -2.95, -0.08], ["Zn", 2.73, -0.19, -2.92], ["Zn", -2.86, -0.05, -2.85], ["Zn", -2.85, -2.93, 0.03], ["Zn", 0.03, -2.92, -2.85]], "+1, not settled": [["S", 1.33, 1.2, -1.48], ["S", -1.48, 1.2, 1.33], ["S", 1.34, -1.44, 1.33], ["Se", -1.42, -1.35, -1.41], ["Zn", -0.01, 2.57, 2.64], ["Zn", 2.64, 2.57, 0.0], ["Zn", 2.69, -0.03, 2.68], ["Zn", -2.85, 2.58, -0.06], ["Zn", -0.06, 2.58, -2.85], ["Zn", -0.03, -2.86, 2.67], ["Zn", 2.67, -2.86, -0.03], ["Zn", 2.71, -0.11, -2.9], ["Zn", -2.91, -0.11, 2.71], ["Zn", 0.0, -2.83, -2.82], ["Zn", -2.82, -2.83, 0.01], ["Zn", -2.87, 0.0, -2.88]], "0": [["S", -1.46, 1.33, 1.33], ["S", 1.33, -1.46, 1.32], ["S", 1.33, 1.33, -1.46], ["Se", -1.45, -1.44, -1.45], ["Zn", 2.63, -0.03, 2.64], ["Zn", -0.03, 2.63, 2.64], ["Zn", 2.65, 2.64, -0.03], ["Zn", 2.64, -0.03, -2.84], ["Zn", -0.04, 2.64, -2.84], ["Zn", -2.85, -0.04, 2.63], ["Zn", -2.85, 2.63, -0.03], ["Zn", -0.03, -2.85, 2.64], ["Zn", 2.64, -2.85, -0.04], ["Zn", -2.83, -2.84, -0.03], ["Zn", -0.04, -2.84, -2.83], ["Zn", -2.84, -0.03, -2.84]], "-1": [["S", -1.58, 0.94, 1.43], ["S", 1.44, 0.94, -1.58], ["S", 1.26, -1.7, 1.23], ["Se", -1.37, -1.69, -1.38], ["Zn", -0.05, 2.22, 2.61], ["Zn", 2.63, 2.23, -0.07], ["Zn", 0.01, 2.23, -2.85], ["Zn", -2.84, 2.24, -0.02], ["Zn", 2.61, -0.41, 2.59], ["Zn", -2.92, -0.41, 2.7], ["Zn", -2.8, -0.43, -2.82], ["Zn", 2.71, -0.4, -2.93], ["Zn", 0.01, -3.12, 2.57], ["Zn", 2.6, -3.12, -0.02], ["S", 1.3, 3.63, 1.28], ["Se", -1.41, 3.62, -1.43]], "-2": [["S", 1.28, 0.61, -1.88], ["S", -1.88, 0.62, 1.27], ["S", 1.07, -1.95, 1.08], ["Zn", 0.05, 1.65, 2.05], ["Zn", 2.05, 1.64, 0.06], ["Se", -1.52, -1.91, -1.52], ["Zn", 2.45, -0.73, 2.45], ["Zn", -0.2, 1.92, -3.03], ["Zn", -3.04, 1.93, -0.2], ["S", 1.15, 3.55, 1.15], ["Se", -1.59, 3.34, -1.59], ["S", 1.14, 0.62, 3.87], ["S", 3.88, 0.62, 1.16], ["Zn", 2.41, -3.32, -0.25], ["Zn", -3.1, -0.77, 2.59], ["Zn", -0.25, -3.32, 2.42]]}}}, "notes": {"on all the methods": ["Charges from +3 to −3 were calculated, in a supercell of 48 atoms whose images lie 9.5 Å apart. There, at one mean-value k-point, away from Γ, VASP relaxed 83 defect structures with PBEsol, and then, with r²SCAN, the best at each charge that the defect held. A relaxation stops, often at its first step in the second functional, once it is predicted to gain under 4 meV more in the first or 8 meV in the second (16 after its first step), and that gain is counted. One that runs out of steps may have up to 50 meV left. The size correction (after Kumagai and Oba) uses a static permittivity of 8.8. Of the structures in PBEsol, 44 began from random distortions, at charges of +3, +2, +1, 0, −1, −2 and −3. Where PBEsol left other forms near the best there, the lowest few were relaxed in r²SCAN too. Last, six in PBEsol began from the best structure of a nearby charge. That stage, with its finds carried to nearby charges, lowered the first supercell's own state by 0.13 eV at −3.", "Only the nearest neighbours are listed, so longer bonds may be left out.", "Every value leaves out spin–orbit coupling, which in r²SCAN narrows the host's gap by 0.05 eV (2%). It is strong in the 5d shell of Ir, so any level or spin that involves that shell is less sure.", "The host was relaxed with its symmetry kept. On a coarser k-mesh that both codes took, VASP's gap with the supercell's PAW files differs from our DFT code's in HSE06 by −0.020 eV (−0.7%), and in DD-RSH-CAM by −0.018 eV (−0.5%).", "DD-RSH-CAM's share of exact exchange comes from the electronic permittivity in r²SCAN, and wasn't made self-consistent. Fitted to the screening in the random-phase approximation on r²SCAN's bands, its inverse range is 1.28 Å⁻¹.", "The search can still miss a lower structure. In 91 settled defects of a random sample, twelve further random starting structures at each charge that they held lowered the least energy at some Fermi level by over 0.1 eV in 11, in r²SCAN's first supercell. The median of those falls was 0.4 eV (17% of the gap), and the largest 1.9 eV. Counting unstable charges too, 27 of 424 states fell by over 0.1 eV. This record's values include no such further random structures.", "At a charge of −3, the stage with random starts replaced the search's earlier state, for a gain of under 0.5 eV. That earlier state didn't go on to any larger supercell or hybrid, where it could be the lower. ", "To scale any error here, 0.1 eV is 3.3% of this crystal's gap in HSE06. The tests and other runs of ours that the methods' notes cite mostly used earlier builds of the programs."], "on r²SCAN": ["Aligned by the mean electrostatic potential, HSE06's valence-band top lies 0.42 eV below r²SCAN's, and its conduction-band bottom 0.22 eV above r²SCAN's, whose gap is 2.40 eV with the supercell's settings. Unless it is said below, a deep level stays put while those edges move, so its depth changes by that edge's shift.", "With r²SCAN, VASP also relaxed the states that are stable or nearly so in a larger supercell, of 96 atoms whose images lie 13.4 Å apart, and corrected them likewise. That changed their energies by −0.29 eV at +3, −0.12 eV at +2, −0.06 eV at +1, −0.02 eV at 0, +0.01 eV at −1, −0.07 eV at −2 and +0.22 eV at −3. The results include those changes, while the structures and the relaxation that follows a capture are the first cell's. Any other charge takes the change of the nearest one that was repeated. Counting from the valence-band top, the first cell alone gave (+2/+1) at 0.39 eV; (+1/0) at 0.97 eV; (0/−1) at 2.31 eV; (−1/−2) at 2.92 eV.", "At a charge of +1, with two unpaired electrons and 72% of the atoms' spin on one Ir, it has 3 S at 2.32 to 2.37 Å and 1 Se at 2.41 Å, where Zn had 3 S at 2.34 Å and 1 Se at 2.42 Å. At a charge of 0, with three unpaired electrons and 75% of the atoms' spin on one Ir, it has 3 S at 2.38 Å and 1 Se at 2.51 Å, where Zn had 3 S at 2.34 Å and 1 Se at 2.42 Å. At a charge of +2, with one unpaired electron and 64% of the atoms' spin on one Ir, it has 3 S at 2.28 Å and 1 Se at 2.40 Å, where Zn had 3 S at 2.34 Å and 1 Se at 2.42 Å. At a charge of −1, with two unpaired electrons and 78% of the atoms' spin on one Ir, it has 3 S at 2.33 to 2.45 Å and 1 Se at 2.57 Å, where Zn had 3 S at 2.34 Å and 1 Se at 2.42 Å, and lies 0.4 Å off the site. At a charge of −2, with one unpaired electron and 79% of the atoms' spin on one Ir, it has 3 S at 2.35 to 2.47 Å, 2 Zn at 2.63 Å and 1 Se at 2.87 Å, where Zn had 3 S at 2.34 Å and 1 Se at 2.42 Å, and lies 0.7 Å off the site.", "At a charge of −3 it or the atoms near it can rearrange, but the best such structure that was found misses being stable by 0.49 eV where it comes nearest: it has 3 S at 2.36 to 2.58 Å, 3 Zn at 2.50 to 2.67 Å and 1 Se at 2.74 Å, where Zn had 3 S at 2.34 Å and 1 Se at 2.42 Å, and lies 0.6 Å off the site, and one Zn atom has moved 1.2 Å towards the defect's site.", "These energies put the crystal 8 meV per atom above its competing phases of other formulas, which is within the functional's error, so it is taken as level with them, which narrows the chemical potentials' range or fixes them.", "At a charge of +1 the defect can capture an electron from the conduction-band bottom, which frees 2.03 eV. The atoms then move, by 2.6 amu^½ Å in mass-weighted distance, and give 0.32 eV to phonons, so the emission peaks at 1.71 eV. Of that relaxation, 0.12 eV is the correction for the cell's size, mostly for the ions' polarisation beyond it. The motion and its forces are only those within the cell. By the forces that set off that motion, the phonons' mean energy is 28 meV, and so the Huang–Rhys factor is 11. That makes the band 0.22 eV wide at half its height in the cold, and 0.32 eV at 300 K. The two states' parabolas cross 2.3 eV up, which is the classical barrier to capture without light. Any error in HSE06's gap passes into these energies. Stiff modes rule the phonons' mean energy, so the Huang–Rhys factor is a lower bound. This isn't the light of a transition within Ir's own d or f shells, which wasn't calculated. In our tests of an earlier version of this method in GaN, emission peaks were 0.15 to 0.9 eV too low, or 4 to 26% of its gap.", "Where Ir has a partly filled d or f shell, its levels are less sure, since r²SCAN misplaces such a shell. The spin isn't settled, since in the first supercell, with no unpaired electrons the charge of +1 lies only about 0.06 eV higher than with two. That near the conduction-band bottom, and at so high a charge, (−1/−2) may not lie in the gap at all, given the error of the correction for the cell's size.", "The size correction reaches 2.0 eV in the first supercell, so the energy at a charge of +3 is less sure. The level (−1/−2) lies inside r²SCAN's own conduction band, and would leave the gap if it moved with that edge to HSE06's. HSE06 often makes so wide a gap too narrow, by a few tenths of an eV or, in the widest, by over 2 eV, so levels may lie further from one edge or both than is given, and one just inside the true gap may be missed. The edges' error also passes into the formation energies of charged states, and of those with a shallow or localised carrier.", "The chemical potentials rest on energies at 0 K in r²SCAN, by our DFT code, of the elements, the host and any competing phases, each relaxed within its symmetry and searched for lower magnetic states in small cells. Those phases were picked from lists of known and predicted crystals by earlier calculations and learned potentials' estimates, so one may have been missed. Unmeasured cells that seem to be only the host with a little of the guest weren't counted."], "on HSE06": ["Our DFT code then relaxed the perfect cell and eight of the defect's structures in HSE06, on the same lattice. The perfect cell's atoms hardly moved. The valence-band top and the gap of 3.03 eV are HSE06's by our DFT code for the crystal's own cell, whose atoms were relaxed likewise, but on a k-mesh and with its symmetry kept. That hardly changed the gap.", "At each structure's end our DFT code searched for a lower electronic state, with the net spin free. The atoms were held in that search, so it can miss a state that is lower only once they have moved. For the states that count it found none more than 0.03 eV lower.", "With r²SCAN, VASP also relaxed the states that are stable or nearly so in a larger supercell, of 96 atoms whose images lie 13.4 Å apart, and corrected them likewise. That changed their energies by −0.29 eV at +3, −0.12 eV at +2, −0.06 eV at +1, −0.02 eV at 0, +0.01 eV at −1, −0.07 eV at −2 and +0.22 eV at −3. HSE06 wasn't run in that cell, and its energies at those charges are given the same changes. Any other charge takes the change of the nearest one that was repeated.", "As the Fermi level rises through the gap, the defect's charge goes from +2 to +1, then 0, then −1, then −2. (+2/+1) lies 0.30 eV above the valence-band top and 2.74 eV below the conduction-band bottom. (+1/0) lies 0.91 eV above the valence-band top and 2.12 eV below the conduction-band bottom. (0/−1) lies 2.36 eV above the valence-band top and 0.67 eV below the conduction-band bottom. (−1/−2) lies 2.96 eV above the valence-band top and 0.08 eV below the conduction-band bottom.", "Counting from the valence-band top, the study from r²SCAN's energies, in the same gap, has (+2/+1) at 0.45 eV; (+1/0) at 1.00 eV; (0/−1) at 2.34 eV; (−1/−2) at 2.85 eV.", "At a charge of +1, with two unpaired electrons and 59% of the atoms' spin on one Ir, it has 3 S at 2.30 to 2.35 Å and 1 Se at 2.39 Å, where Zn had 3 S at 2.34 Å and 1 Se at 2.42 Å. At a charge of +2, with one unpaired electron and 52% of the atoms' spin on one Ir, it has 3 S at 2.26 Å and 1 Se at 2.38 Å, where Zn had 3 S at 2.34 Å and 1 Se at 2.42 Å. At a charge of 0, with three unpaired electrons and 64% of the atoms' spin on one Ir, it has 3 S at 2.36 Å and 1 Se at 2.48 Å, where Zn had 3 S at 2.34 Å and 1 Se at 2.42 Å. At a charge of −1, with two unpaired electrons and 66% of the atoms' spin on one Ir, it has 3 S at 2.31 to 2.44 Å and 1 Se at 2.54 Å, where Zn had 3 S at 2.34 Å and 1 Se at 2.42 Å, and lies 0.4 Å off the site. At a charge of −2, with one unpaired electron and 69% of the atoms' spin on one Ir, it has 3 S at 2.33 to 2.47 Å, 2 Zn at 2.63 Å and 1 Se at 2.82 Å, where Zn had 3 S at 2.34 Å and 1 Se at 2.42 Å, and lies 0.7 Å off the site.", "At a charge of −3 it can rearrange, but the best such structure that was found misses being stable by 0.59 eV where it comes nearest: it has 3 S at 2.34 to 2.57 Å, 3 Zn at 2.51 to 2.66 Å and 1 Se at 2.68 Å, where Zn had 3 S at 2.34 Å and 1 Se at 2.42 Å, and lies 0.6 Å off the site, and one Zn atom has moved 1.1 Å towards the defect's site.", "The defect's own relaxation in HSE06 gained 0.04 eV at +3, 0.03 eV at +2, 0.02 eV at +1, 0.01 eV at 0, 0.01 eV at −1, 0.02 eV at −2 and 0.03 eV at −3.", "At a charge of +1 the defect can capture an electron from the conduction-band bottom, which frees 2.12 eV. The atoms then move, by 2.7 amu^½ Å in mass-weighted distance, and give 0.38 eV to phonons, so the emission peaks at 1.74 eV. Of that relaxation, 0.12 eV is the correction for the cell's size, mostly for the ions' polarisation beyond it. The motion and its forces are only those within the cell. By the forces that set off that motion, the phonons' mean energy is 32 meV, and so the Huang–Rhys factor is 12. That makes the band 0.26 eV wide at half its height in the cold, and 0.35 eV at 300 K. The two states' parabolas cross 2.0 eV up, which is the classical barrier to capture without light. Any error in HSE06's gap passes into these energies. Stiff modes rule the phonons' mean energy, so the Huang–Rhys factor is a lower bound. This isn't the light of a transition within Ir's own d or f shells, which wasn't calculated. This hybrid's light, as it's calculated here, wasn't checked against measurement.", "Where Ir has a partly filled d or f shell, its levels are less sure, since its starting structures and spins come from semilocal functionals, and a hybrid too can misplace such a shell. That near the valence-band top, and at so high a charge, (+2/+1) may not lie in the gap at all, given the error of the correction for the cell's size. That near the conduction-band bottom, and at so high a charge, (−1/−2) may not lie in the gap at all, given the error of the correction for the cell's size.", "HSE06 often makes so wide a gap too narrow, by a few tenths of an eV or, in the widest, by over 2 eV, so levels may lie further from one edge or both than is given, and one just inside the true gap may be missed."], "on DD-RSH-CAM": ["Our DFT code then relaxed the perfect cell and eight of the defect's structures in DD-RSH-CAM, on the same lattice. The perfect cell's atoms hardly moved. The valence-band top and the gap of 3.71 eV are DD-RSH-CAM's by our DFT code for the crystal's own cell, whose atoms were relaxed likewise, but on a k-mesh and with its symmetry kept. That widened the gap by 0.01 eV. DD-RSH-CAM's share of exact exchange falls from 100% at short range to 18% at long range, which is the inverse of the crystal's electronic permittivity, and is half way between at 0.4 Å.", "At each structure's end our DFT code searched for a lower electronic state, with the net spin free. The atoms were held in that search, so it can miss a state that is lower only once they have moved. For the states that count it found none more than 0.03 eV lower.", "With r²SCAN, VASP also relaxed the states that are stable or nearly so in a larger supercell, of 96 atoms whose images lie 13.4 Å apart, and corrected them likewise. That changed their energies by −0.29 eV at +3, −0.12 eV at +2, −0.06 eV at +1, −0.02 eV at 0, +0.01 eV at −1, −0.07 eV at −2 and +0.22 eV at −3. DD-RSH-CAM wasn't run in that cell, and its energies at those charges are given the same changes. Any other charge takes the change of the nearest one that was repeated.", "As the Fermi level rises through the gap, the defect's charge goes from +2 to +1, then 0, then −1, then −2. (+2/+1) lies 0.52 eV above the valence-band top and 3.18 eV below the conduction-band bottom. (+1/0) lies 1.12 eV above the valence-band top and 2.59 eV below the conduction-band bottom. (0/−1) lies 2.84 eV above the valence-band top and 0.87 eV below the conduction-band bottom. (−1/−2) lies 3.46 eV above the valence-band top and 0.25 eV below the conduction-band bottom.", "Counting from the valence-band top, the study from r²SCAN's energies, in HSE06's gap of 3.0 eV, has (+2/+1) at 0.45 eV; (+1/0) at 1.00 eV; (0/−1) at 2.34 eV; (−1/−2) at 2.85 eV. That puts (+2/+1) 2.58 eV, (+1/0) 2.03 eV, (0/−1) 0.70 eV and (−1/−2) 0.19 eV below HSE06's conduction-band bottom.", "At a charge of +1, with two unpaired electrons and 63% of the atoms' spin on one Ir, it has 3 S at 2.29 to 2.35 Å and 1 Se at 2.39 Å, where Zn had 3 S at 2.34 Å and 1 Se at 2.42 Å. At a charge of +2, with one unpaired electron and 55% of the atoms' spin on one Ir, it has 3 S at 2.25 Å and 1 Se at 2.33 Å, where Zn had 3 S at 2.34 Å and 1 Se at 2.42 Å. At a charge of 0, with three unpaired electrons and 67% of the atoms' spin on one Ir, it has 3 S at 2.36 Å and 1 Se at 2.48 Å, where Zn had 3 S at 2.34 Å and 1 Se at 2.42 Å. At a charge of −1, with two unpaired electrons and 69% of the atoms' spin on one Ir, it has 3 S at 2.31 to 2.45 Å and 1 Se at 2.54 Å, where Zn had 3 S at 2.34 Å and 1 Se at 2.42 Å, and lies 0.4 Å off the site. At a charge of −2, with one unpaired electron and 72% of the atoms' spin on one Ir, it has 3 S at 2.32 to 2.49 Å, 2 Zn at 2.64 Å and 1 Se at 2.80 Å, where Zn had 3 S at 2.34 Å and 1 Se at 2.42 Å, and lies 0.7 Å off the site.", "At a charge of −3 it can rearrange, but the best such structure that was found misses being stable by 0.61 eV where it comes nearest: it has 3 S at 2.33 to 2.58 Å, 3 Zn at 2.51 to 2.67 Å and 1 Se at 2.67 Å, where Zn had 3 S at 2.34 Å and 1 Se at 2.42 Å, and lies 0.6 Å off the site, and one Zn atom has moved 1.1 Å towards the defect's site.", "The defect's own relaxation in DD-RSH-CAM gained 0.07 eV at +3, 0.06 eV at +2, 0.03 eV at +1, 0.01 eV at 0, 0.01 eV at −1, 0.05 eV at −2 and 0.07 eV at −3.", "At a charge of +1 the defect can capture an electron from the conduction-band bottom, which frees 2.59 eV. The atoms then move, by 2.9 amu^½ Å in mass-weighted distance, and give 0.43 eV to phonons, so the emission peaks at 2.16 eV. Of that relaxation, 0.12 eV is the correction for the cell's size, mostly for the ions' polarisation beyond it. The motion and its forces are only those within the cell. By the forces that set off that motion, the phonons' mean energy is 33 meV, and so the Huang–Rhys factor is 13. That makes the band 0.28 eV wide at half its height in the cold, and 0.37 eV at 300 K. The two states' parabolas cross 2.7 eV up, which is the classical barrier to capture without light. Any error in DD-RSH-CAM's gap passes into these energies. Stiff modes rule the phonons' mean energy, so the Huang–Rhys factor is a lower bound. This isn't the light of a transition within Ir's own d or f shells, which wasn't calculated. This hybrid's light, as it's calculated here, wasn't checked against measurement.", "Where Ir has a partly filled d or f shell, its levels are less sure, since its starting structures and spins come from semilocal functionals, and a hybrid too can misplace such a shell. That near the conduction-band bottom, and at so high a charge, (−1/−2) may not lie in the gap at all, given the error of the correction for the cell's size."]}, "run_times": ["HSE06 single point, with a search for lower states, in our DFT code, 2 runs (48 atoms): 123 to 150 s each on 8 vCPUs (AMD EPYC).", "HSE06 relaxation, with a search for lower states, in our DFT code, 9 runs (48 atoms): 52 to 781 s each on 8 vCPUs (AMD EPYC, Intel Xeon).", "HSE06 band edges of the host in our DFT code, 2 runs (8 atoms): 10 s each on 16 vCPUs (Intel Xeon).", "HSE06 relaxation of the host's own cell in our DFT code (8 atoms): 12 s on 8 vCPUs (AMD EPYC).", "DD-RSH-CAM single point, with a search for lower states, in our DFT code, 2 runs (48 atoms): 199 to 678 s each on 8 vCPUs (AMD EPYC, Intel Xeon).", "DD-RSH-CAM relaxation, with a search for lower states, in our DFT code, 9 runs (48 atoms): 73 to 1,053 s each on 8 vCPUs (AMD EPYC, Intel Xeon).", "DD-RSH-CAM band edges of the host in our DFT code, 2 runs (8 atoms): 15 to 16 s each on 16 vCPUs (AMD EPYC, Intel Xeon).", "DD-RSH-CAM relaxation of the host's own cell in our DFT code (8 atoms): 11 s on 8 vCPUs (AMD EPYC).", "HSE06 single point of a reference in our DFT code, 2 runs (1 to 2 atoms): 16 to 24 s each on 8 vCPUs (AMD EPYC).", "r²SCAN single point, with a search for lower states, in our DFT code, 6 runs (48 atoms): 34 to 113 s each on 8 vCPUs (AMD EPYC, Intel Xeon).", "r²SCAN single point of a reference in our DFT code, 2 runs (1 to 2 atoms): 5 to 10 s each on 8 vCPUs (AMD EPYC)."]}